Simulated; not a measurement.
{"material": "amorphous SiO₂/largely crystalline HfO₂ with an oxide layer of 75% Ge and 25% Sr", "family": "dipole layers between amorphous silica and largely crystalline hafnia", "design": {"dopant": "Ge", "codopant": "Sr", "share": 25}, "added_cations_1e14_per_cm2": {"Ge": 5.44, "Sr": 1.81}, "method": "Learned potentials made this structure. NEP89 quenched the two films, and PET-MAD relaxed them, and then, with every mass set to 25 u, melted the middle of the stack at 5000 K, held it at 3200 K for 4.5 ps, cooled it to 1400 K in 9 ps and then to 100 K, and relaxed it. r²SCAN at 500 eV (PAW, Γ point, dipole correction) then relaxed it for up to 12 steps, towards 0.12 eV/Å. Atoms tagged 0 stayed where the potentials put them, and those tagged 2 moved as one body. The undoped stacks' and crystalline oxides' values were calculated beforehand in the DFT code, with the same PAW files. A threshold shift is the vacuum step of a blank, which is the same stack with a layer of HfO₂, less this stack's.", "check_against_measurements": "This method missed its check: for six elements, differences between mean shifts were 0.32 V off, where 0.25 was allowed and predicting no change gives 0.44. That supports a large change's direction, and not its size. The other quantities are unchecked. No measured shift was compared for Ge. Measured with Sr alone, in other stacks: the most negative of five caps of unknown dose (Kirsch et al., Applied Physics Letters, 2008), whose shifts were 0.25 to 0.6 V in size (Sivasubramani et al., VLSI Symposium 2007).", "limits": "There is no silicon channel, gate metal or fixed charge, and the layer was put at the interface by hand. The potentials have no explicit long-range electrostatics. PET-MAD's energies favour large dipoles more than r²SCAN's do, so it probably exaggerates differences between layers. The slab's free faces can set its gap. The melt's height is fixed by an assumed volume for each oxide, which the added thickness mostly repeats.", "note": "This is one small glass. Its step scatters from glass to glass by 0.6 to 1.2 V, depending on the layer, so only the mean of many is a prediction. A state's shares are as the DFT code divides it among the atoms, and another division would give other shares.", "zero_of_the_shifts": "The blank only adds HfO₂ to HfO₂, which should shift nothing, yet its vacuum step lies 0.26 ± 0.05 V from that of the stack with no layer, for an unknown cause. So the zero of these shifts is unsure by about that much, and those from the blank were mostly more negative than the measured ones.", "threshold_shift_of_all_cells_V": {"mean": -0.5, "standard_error": 0.07, "cells": 128, "mean_from_the_stack_with_no_layer": -0.235}, "r2SCAN": {"vacuum_step_hafnia_less_silica_eV": -0.716, "slab_gap_eV": 3.455, "highest_filled_state_shares": {"Si": 0.0, "O": 0.94, "Hf": 0.06, "Ge": 0.0, "Sr": 0.0}, "lowest_empty_state_shares": {"Si": 0.02, "O": 0.59, "Hf": 0.17, "Ge": 0.21, "Sr": 0.01}, "threshold_shift_V": -0.444, "largest_force_left_eV_per_angstrom": 0.636, "dopants": {"Ge": {"effective_coordination_number": 3.95, "oxygen_bond_angstrom": 1.765, "share_of_its_oxygens_on_Si": 0.19, "share_of_its_oxygens_on_Hf": 0.62}, "Sr": {"effective_coordination_number": 6.1, "oxygen_bond_angstrom": 2.589, "share_of_its_oxygens_on_Si": 0.45, "share_of_its_oxygens_on_Hf": 0.36}}, "Si_O_Si_bridges": 44, "oxygens_on_one_Si": 8, "O_O_bonds": 0}, "structure_from_the_learned_potentials": {"cell_angstrom": [10.5, 10.5, 29.0], "elements": "Si Si O O Si O Si O Si Si O O O O O O Si O O Si O O Si O O O O O Si O O O O Si O O Si Si O O Si O Si Si O O Si Si O O O O O O Si O O O O O O O Si O O Si O Si Si O O Si O O O O O O Hf O Hf O O O Hf O O O O O O O Hf O O Hf O O O Hf O Hf Hf Hf Hf O Hf O Hf Hf O Hf O O O O O Hf O O Hf Hf O O Hf Hf O O O O O O O O O Hf Hf O O O Hf O Hf Hf O O O Ge O Sr O Ge O Ge O O O Sr O Ge O O O O Ge Ge", "tags": "0101000011100001110111100100111111100110000111000101011000111001111011102221111221112111112212221111212212212112212121122121211112111222112111121111111111111111111111", "positions_angstrom": [[4.026, 0.804, 5.974], [9.456, 3.158, 10.212], [7.85, 9.579, 5.128], [7.809, 6.208, 10.265], [6.425, 9.243, 5.886], [7.815, 1.216, 8.342], [9.622, 6.257, 5.803], [5.628, 2.714, 8.622], [4.93, 7.45, 10.884], [2.847, 2.51, 10.497], [1.655, 7.96, 11.192], [0.784, 2.546, 5.283], [5.471, 4.987, 5.334], [0.204, 5.222, 5.103], [9.85, 6.064, 7.422], [5.767, 7.635, 9.482], [6.934, 2.123, 9.356], [2.035, 9.902, 9.406], [6.724, 6.075, 7.395], [6.627, 6.297, 9.06], [10.317, 4.184, 9.332], [9.708, 1.56, 10.243], [0.836, 4.086, 12.149], [9.876, 7.841, 5.456], [8.093, 5.905, 5.294], [4.616, 8.794, 11.735], [2.8, 4.302, 5.222], [1.184, 4.244, 7.296], [7.437, 6.372, 11.906], [6.456, 1.377, 10.714], [1.422, 6.284, 9.107], [2.163, 1.941, 9.157], [5.436, 0.381, 13.011], [4.719, 4.024, 8.894], [5.707, 5.079, 9.526], [3.598, 0.368, 7.508], [8.024, 10.09, 8.252], [2.029, 6.541, 10.593], [5.84, 6.616, 11.915], [4.524, 2.376, 5.818], [1.084, 0.961, 5.586], [5.212, 10.276, 5.502], [9.383, 9.387, 5.698], [9.093, 0.121, 10.921], [9.774, 3.739, 11.746], [3.561, 3.861, 9.996], [1.238, 4.073, 5.684], [2.177, 0.593, 8.296], [4.113, 4.438, 7.475], [3.922, 1.528, 11.162], [6.049, 7.687, 5.487], [3.625, 6.576, 10.524], [2.629, 0.649, 5.106], [8.129, 9.79, 9.829], [5.362, 1.598, 11.923], [6.734, 9.429, 7.488], [9.28, 9.691, 7.303], [1.032, 0.646, 7.174], [7.894, 3.352, 9.847], [7.656, 6.601, 15.64], [10.318, 9.599, 10.791], [10.432, 10.447, 5.005], [4.257, 4.004, 5.918], [1.704, 2.868, 11.563], [7.477, 5.231, 13.145], [1.383, 9.488, 10.84], [8.604, 0.419, 12.387], [0.467, 5.274, 8.316], [5.045, 9.324, 13.236], [8.351, 7.554, 12.521], [1.873, 10.368, 12.113], [6.55, 6.152, 5.801], [5.495, 9.792, 23.183], [7.961, 8.372, 21.84], [2.945, 9.915, 23.296], [2.496, 3.281, 15.93], [1.335, 2.984, 19.533], [0.202, 1.224, 21.232], [2.814, 2.971, 17.966], [10.468, 9.943, 23.339], [9.797, 1.368, 22.986], [3.852, 8.251, 17.342], [0.192, 8.317, 21.291], [7.038, 1.458, 17.588], [9.564, 4.706, 22.854], [9.311, 6.523, 19.464], [6.703, 6.516, 19.576], [10.132, 5.935, 17.193], [7.262, 4.643, 17.885], [0.247, 4.774, 21.17], [3.056, 6.573, 23.224], [7.985, 4.52, 21.67], [5.296, 1.277, 19.18], [0.56, 3.032, 23.133], [8.43, 6.398, 23.314], [6.716, 9.977, 21.613], [6.681, 10.2, 19.553], [1.141, 8.469, 17.424], [5.394, 4.984, 21.208], [3.648, 6.028, 16.784], [5.524, 1.316, 21.378], [5.185, 8.11, 18.997], [4.2, 8.255, 22.735], [1.89, 3.028, 21.607], [7.988, 10.013, 17.917], [2.713, 8.282, 21.32], [1.601, 9.978, 21.69], [4.12, 2.929, 19.582], [4.252, 1.068, 22.987], [0.161, 1.222, 19.038], [4.318, 6.288, 18.761], [9.622, 8.047, 22.891], [0.37, 6.458, 23.195], [1.414, 9.951, 19.531], [2.79, 4.82, 21.38], [6.688, 2.88, 19.628], [5.777, 1.759, 23.995], [5.466, 4.64, 19.187], [9.311, 10.109, 19.457], [8.647, 2.978, 23.695], [6.926, 6.347, 21.797], [0.37, 5.028, 19.001], [8.036, 0.888, 22.265], [1.637, 1.214, 17.673], [4.319, 4.956, 22.889], [8.194, 8.195, 14.378], [7.057, 3.665, 15.306], [9.699, 0.623, 17.253], [5.425, 8.278, 21.073], [3.476, 3.032, 23.058], [1.33, 6.708, 19.601], [9.124, 8.347, 17.614], [4.516, 4.126, 17.393], [5.548, 6.784, 23.171], [2.73, 1.164, 21.466], [1.683, 6.482, 21.626], [8.02, 6.634, 17.881], [9.473, 3.017, 18.623], [6.008, 4.311, 23.675], [4.132, 1.176, 17.474], [2.786, 9.918, 17.867], [4.139, 9.94, 19.331], [10.494, 8.274, 19.153], [6.837, 2.825, 22.756], [2.64, 1.584, 14.034], [6.699, 8.341, 17.695], [5.039, 5.723, 15.302], [7.775, 2.976, 18.223], [8.548, 10.047, 15.289], [4.885, 2.551, 15.217], [10.081, 7.73, 14.952], [1.439, 2.706, 14.722], [2.082, 6.504, 15.701], [0.577, 7.161, 16.227], [6.222, 8.616, 14.053], [10.33, 1.942, 14.893], [1.378, 5.476, 11.607], [8.11, 2.635, 13.326], [1.13, 10.032, 15.102], [2.282, 10.376, 13.782], [3.658, 9.382, 14.158], [5.672, 2.85, 12.838], [2.069, 4.878, 17.936], [0.935, 4.06, 13.756], [10.1, 0.309, 15.563], [6.703, 5.289, 14.842]]}, "structure_after_r2SCAN": {"cell_angstrom": [10.5, 10.5, 29.0], "elements": "Si Si O O Si O Si O Si Si O O O O O O Si O O Si O O Si O O O O O Si O O O O Si O O Si Si O O Si O Si Si O O Si Si O O O O O O Si O O O O O O O Si O O Si O Si Si O O Si O O O O O O Hf O Hf O O O Hf O O O O O O O Hf O O Hf O O O Hf O Hf Hf Hf Hf O Hf O Hf Hf O Hf O O O O O Hf O O Hf Hf O O Hf Hf O O O O O O O O O Hf Hf O O O Hf O Hf Hf O O O Ge O Sr O Ge O Ge O O O Sr O Ge O O O O Ge Ge", "tags": "0101000011100001110111100100111111100110000111000101011000111001111011102221111221112111112212221111212212212112212121122121211112111222112111121111111111111111111111", "positions_angstrom": [[4.026, 0.804, 5.974], [9.415, 3.224, 10.26], [7.85, 9.579, 5.128], [7.859, 6.227, 10.079], [6.425, 9.243, 5.886], [7.815, 1.216, 8.342], [9.622, 6.257, 5.803], [5.628, 2.714, 8.622], [4.99, 7.59, 10.775], [2.814, 2.55, 10.474], [1.606, 8.027, 11.151], [0.784, 2.546, 5.283], [5.471, 4.987, 5.334], [0.204, 5.222, 5.103], [9.85, 6.064, 7.422], [5.779, 7.677, 9.347], [6.961, 2.162, 9.329], [2.119, 9.862, 9.345], [6.724, 6.075, 7.395], [6.609, 6.309, 9.002], [10.356, 4.145, 9.336], [9.433, 1.614, 10.629], [0.849, 4.214, 12.075], [9.876, 7.841, 5.456], [8.093, 5.905, 5.294], [4.745, 9.0, 11.547], [2.8, 4.302, 5.222], [1.184, 4.244, 7.296], [7.537, 6.458, 11.704], [6.535, 1.415, 10.706], [1.44, 6.325, 9.038], [2.099, 1.92, 9.18], [5.522, 0.567, 12.963], [4.724, 4.036, 8.889], [5.682, 5.111, 9.527], [3.598, 0.368, 7.508], [8.024, 10.09, 8.252], [2.059, 6.645, 10.511], [5.947, 6.786, 11.78], [4.524, 2.376, 5.818], [1.084, 0.961, 5.586], [5.212, 10.276, 5.502], [9.383, 9.387, 5.698], [9.034, -0.011, 10.96], [9.766, 3.898, 11.738], [3.527, 3.89, 9.954], [1.238, 4.073, 5.684], [2.177, 0.593, 8.296], [4.113, 4.438, 7.475], [3.942, 1.601, 11.11], [6.049, 7.687, 5.487], [3.65, 6.742, 10.476], [2.629, 0.649, 5.106], [8.075, 9.757, 9.83], [5.391, 1.74, 11.842], [6.734, 9.429, 7.488], [9.28, 9.691, 7.303], [1.032, 0.646, 7.174], [7.905, 3.43, 9.736], [7.925, 6.896, 15.248], [10.354, 9.732, 10.562], [10.432, 10.447, 5.005], [4.257, 4.004, 5.918], [1.651, 2.929, 11.512], [7.596, 5.305, 12.878], [1.392, 9.541, 10.749], [8.615, -0.121, 12.502], [0.467, 5.274, 8.316], [5.172, 9.478, 13.067], [8.523, 7.621, 12.194], [1.814, 10.482, 11.998], [6.55, 6.152, 5.801], [5.792, 10.065, 22.823], [8.257, 8.646, 21.48], [3.242, 10.188, 22.936], [2.71, 3.501, 15.652], [1.589, 3.273, 19.201], [0.5, 1.502, 20.886], [3.066, 3.254, 17.68], [10.765, 10.216, 22.979], [10.093, 1.642, 22.626], [4.107, 8.517, 17.002], [0.491, 8.575, 20.945], [7.308, 1.742, 17.237], [9.86, 4.979, 22.494], [9.578, 6.784, 19.09], [6.978, 6.809, 19.207], [10.38, 6.233, 16.808], [7.54, 4.938, 17.53], [0.535, 5.063, 20.813], [3.353, 6.846, 22.864], [8.281, 4.794, 21.31], [5.57, 1.556, 18.834], [0.857, 3.305, 22.773], [8.726, 6.672, 22.954], [7.013, 10.25, 21.253], [6.924, 10.456, 19.191], [1.395, 8.724, 17.102], [5.7, 5.252, 20.85], [3.862, 6.336, 16.458], [5.821, 1.59, 21.018], [5.466, 8.395, 18.644], [4.496, 8.528, 22.375], [2.186, 3.301, 21.247], [8.244, 10.284, 17.569], [3.009, 8.555, 20.96], [1.898, 10.252, 21.33], [4.394, 3.205, 19.262], [4.548, 1.342, 22.627], [0.426, 1.502, 18.723], [4.593, 6.572, 18.415], [9.918, 8.321, 22.531], [0.666, 6.731, 22.835], [1.681, 10.22, 19.192], [3.087, 5.093, 21.02], [6.966, 3.166, 19.265], [6.074, 2.032, 23.635], [5.743, 4.933, 18.83], [9.567, 10.383, 19.144], [8.944, 3.251, 23.335], [7.222, 6.62, 21.437], [0.619, 5.328, 18.641], [8.332, 1.162, 21.905], [1.91, 1.489, 17.371], [4.616, 5.229, 22.529], [8.427, 8.636, 13.889], [7.293, 3.893, 15.066], [9.97, 0.926, 16.982], [5.712, 8.554, 20.719], [3.773, 3.306, 22.698], [1.598, 6.98, 19.245], [9.395, 8.637, 17.288], [4.757, 4.402, 17.073], [5.845, 7.058, 22.811], [3.026, 1.437, 21.106], [1.98, 6.756, 21.266], [8.285, 6.933, 17.473], [9.734, 3.302, 18.27], [6.305, 4.584, 23.315], [4.397, 1.46, 17.143], [3.042, 10.187, 17.536], [4.4, 10.219, 18.983], [10.753, 8.549, 18.821], [7.134, 3.099, 22.396], [2.843, 1.736, 13.814], [6.955, 8.622, 17.319], [5.28, 5.968, 15.01], [8.039, 3.267, 17.85], [8.66, 10.367, 15.177], [5.077, 2.856, 15.028], [10.27, 8.129, 14.616], [1.637, 2.863, 14.5], [2.311, 6.823, 15.332], [0.798, 7.481, 15.854], [6.389, 8.781, 13.808], [10.525, 2.064, 14.511], [1.43, 5.548, 11.48], [8.178, 2.618, 13.243], [1.352, 10.255, 14.968], [2.435, 10.537, 13.601], [3.765, 9.477, 13.941], [5.74, 3.044, 12.652], [2.326, 5.166, 17.582], [1.063, 4.27, 13.658], [10.293, 0.504, 15.329], [6.957, 5.539, 14.59]]}, "run_times": ["melt and quench of 2 cells with the learned potential PET-MAD, 64 runs (166 atoms): 2,012 to 7,295 s each on 4 vCPUs (AMD EPYC, Intel Xeon).", "r²SCAN relaxation, 128 runs (166 atoms): 103 to 1,021 s each on 16 vCPUs (AMD EPYC, Intel Xeon).", "HSE06 single point, 4 runs (166 atoms): 735 to 802 s each on 16 vCPUs (AMD EPYC, Intel Xeon)."]}